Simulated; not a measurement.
{"formula": "Ge7Si9", "space_group": "P1", "property": "effective masses", "method": {"name": "r²SCAN without spin–orbit coupling or phonons, as the bare bands' conductivity masses, averaged over each edge's carriers at 300 K", "program": "The DFT code and BoltzTraP2 26.3.1", "known_error": "In our tests against HSE06 with spin–orbit coupling, r²SCAN's mean masses were 8% off for the electrons of 12 semiconductors and 13% off for the holes of nine, which were mostly too light."}, "notes": ["A carrier's mass is the harmonic mean over directions.", "The distance to the next band is the least at one k-point, among the states within 0.1 eV of the edge.", "Coordinates of k are in the reciprocal axes of the conventional cell."], "values": {"electron_mass_mₑ": 0.35, "electron_masses_by_direction_mₑ": {"at 27° from [110]": 0.3, "at 10° from [1−11]": 0.33, "at 5° from [011]": 0.42}, "electron_density_of_states_mass_mₑ": 1.1, "effective_density_of_conduction_states_at_300_K_per_cm3": 2.8e+19, "conduction_bottom_at": "near k = (0, 0.17, 0.17)", "distance_to_the_next_conduction_band_eV": 0.01, "hole_mass_mₑ": 0.28, "hole_masses_by_direction_mₑ": {"at 17° from a": 0.27, "at 18° from [011]": 0.28, "at 3° from [01−1]": 0.29}, "hole_density_of_states_mass_mₑ": 0.81, "effective_density_of_valence_states_at_300_K_per_cm3": 1.8e+19, "valence_top_at": "Γ", "distance_to_the_next_valence_band_eV": 0.0}, "structure": {"cell": {"a": 7.83, "b": 9.585, "c": 9.587, "alpha": 109.47, "beta": 90, "gamma": 90.01}, "sites": [["Ge", "1a", 0, 0, 0], ["Ge", "1a", 0, 0.4953, 0.4963], ["Ge", "1a", 0.2442, 0.8694, 0.6216], ["Ge", "1a", 0.2469, 0.622, 0.8729], ["Ge", "1a", 0.2491, 0.123, 0.6189], ["Ge", "1a", 0.4948, 0.2485, 0.9973], ["Ge", "1a", 0.4947, 0.739, 0.4906], ["Ge", "1a", 0.7432, 0.1229, 0.6226], ["Ge", "1a", 0.7436, 0.37, 0.3686], ["Ge", "1a", 0.7436, 0.8731, 0.8743], ["Ge", "1a", 0.7452, 0.1146, 0.3655], ["Ge", "1a", 0.7452, 0.618, 0.8718], ["Ge", "1a", 0.7479, 0.8673, 0.6185], ["Ge", "1a", 0.9973, 0.2507, 0.7508], ["Si", "1a", 0.0002, 0.9923, 0.2475], ["Si", "1a", 0.2445, 0.3745, 0.1251], ["Si", "1a", 0.2456, 0.6203, 0.1237], ["Si", "1a", 0.2468, 0.1185, 0.3669], ["Si", "1a", 0.2484, 0.3664, 0.3689], ["Si", "1a", 0.2484, 0.8731, 0.8729], ["Si", "1a", 0.4918, 0.991, 0.2424], ["Si", "1a", 0.4925, 0.4902, 0.4957], ["Si", "1a", 0.4924, 0.9968, 0.9976], ["Si", "1a", 0.495, 0.2493, 0.7468], ["Si", "1a", 0.4951, 0.4937, 0.7437], ["Si", "1a", 0.495, 0.7433, 0.2414], ["Si", "1a", 0.7465, 0.6215, 0.1236], ["Si", "1a", 0.7477, 0.3743, 0.1206], ["Si", "1a", 0.9972, 0.2521, 0.0023], ["Si", "1a", 0.997, 0.4986, 0.7472], ["Si", "1a", 0.9974, 0.7444, 0.4921], ["Si", "1a", 0.9972, 0.7447, 0.2454]], "relaxed_in": "r²SCAN", "starting_structure": "a calculated one from the Open Quantum Materials Database"}, "ground_state": {"method": "r²SCAN", "program": "dft", "energy_above_hull_meV_per_atom": 9, "magnetic_order": "none"}, "notes_on_the_results": {"notes": ["The interpolation failed our checks on a uniform k-mesh of 90 points, so these masses are from one of 216, with any finer points near the band edges.", "The remaining notes are on the crystal's structure and ground state.", "At its size, the gap in r²SCAN is typically 20 to 40% too narrow, by our tests, and can be under half the real one."]}, "run_times": {"this_property": ["r²SCAN single point with band energies, 14 runs (32 atoms, 36 k-points): from 24 s (bands at 1 k-point) to 7.4 min (bands at 769 k-points) on 16 vCPUs (AMD EPYC), summing to 47 min.", "BoltzTraP2, band interpolation and Boltzmann transport (32 atoms, 9 bands, 658 irreducible k-points): 23 s on 4 vCPUs (AMD EPYC).", "BoltzTraP2, band interpolation and Boltzmann transport (32 atoms, 9 bands, 2,392 irreducible k-points): 94 s on 32 vCPUs (AMD EPYC).", "Together these used 13 vCPU-hours."]}}